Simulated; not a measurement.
{"formula": "Mo2Rh6Pt", "space_group": "Fmmm", "property": "electric field gradients and quadrupole couplings", "method": {"name": "r²SCAN", "program": "dft", "known_error": "These runs use's own PAW data, which differ from the ground state's."}, "notes": ["The gradients are for atoms at rest. Vzz is the tensor's principal value of largest size. A coupling is the size of eQVzz/h, for the isotope's tabulated quadrupole moment Q (Stone, IAEA, INDC(NDS)-0833, 2021). A site's number counts its element's sites in the structure's order.", "Spin–orbit coupling is left out, which can move the gradients at and beside Pt. In our tests it moved some heavy elements' by next to nothing, and Bi's in Bi₂Se₃ by over half.", "We haven't compared a gradient at Pt with measurement, so the known error doesn't cover it."], "caution": "Some of these results are doubtful; see the notes after them.", "structure": {"cell": {"a": 3.871, "b": 11.408, "c": 11.612}, "sites": [["Mo", "8i", 0, 0, 0.3359], ["Rh", "8h", 0, 0.3326, 0], ["Rh", "16m", 0, 0.1618, 0.1699], ["Pt", "4a", 0, 0, 0]], "relaxed_in": "r²SCAN", "starting_structure": "a calculated one from the Alexandria database"}, "values": {"sites": {"Mo": {"Vzz_1e21_V_per_m2": 2.15, "asymmetry": 0.55, "isotope": "95Mo", "quadrupole_coupling_size_MHz": 1.14, "highest_NQR_line_MHz": 0.325}, "Rh1": {"Vzz_1e21_V_per_m2": 0.88, "asymmetry": 0.93}, "Rh2": {"Vzz_1e21_V_per_m2": 2.32, "asymmetry": 0.4}, "Pt": {"Vzz_1e21_V_per_m2": -2.95, "asymmetry": 0.79, "Vzz_axis": "along b"}}}, "ground_state": {"method": "r²SCAN", "program": "dft", "energy_above_hull_meV_per_atom": 72, "magnetic_order": "none"}, "notes_on_the_results": {"notes": ["By Löwdin's projections in the DFT code, Pt's d orbitals hold 8.80 electrons, and dxy + dx²−y² − (dxz + dyz)/2 − dz² is −0.01, with z along the axis of Vzz. These counts move charge from anions to cations, so they compare only between sites with like neighbours, and to about 0.03 electron. A positive imbalance makes Vzz more positive, but uneven p orbitals, which aren't counted, often outweigh it.", "The gradient at Pt is what is left of large parts that cancel.", "At Mo, Rh1 and Rh2, a coarser mesh of k-points may change the gradient by up to a quarter, or by 0.04 × 10²¹ V/m² where it is small.", "Where the asymmetry is near 1, Vzz's sign and axis say little."]}, "run_times": {"this_property": ["r²SCAN single point with electric field gradients (9 atoms, 3,000 k-points): 2.2 min on 4 vCPUs (Intel Xeon).", "r²SCAN single point with electric field gradients on a coarser k-mesh as a check (9 atoms, 1,536 k-points): 96 s on 4 vCPUs (Intel Xeon).", "r²SCAN single point (9 atoms, 648 k-points): 32 s on 4 vCPUs (Intel Xeon).", "Together these used 17 vCPU-minutes."]}}